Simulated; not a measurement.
{"series": "Reduction of V(IV) with n × fluoride, at a net charge of +1 − n, to V(III), with a proton for each electron", "what_changes": "the number of ligands, n", "about": "These values are gathered from the members' own records, and the series may have further members that aren't given here. A pair of members is compared in the methods that have both. The methods disagree on it if two put it in opposite orders, each by more than any stated margin, and it's otherwise too close to tell if one is within that margin. Signs are counted likewise. A percentage is null where the mean size is within the margin. Agreement between methods doesn't show that they're right.", "quantities": [{"quantity": "standard potential against the hydrogen electrode, in V, with 12 outer waters", "methods_and_checks": ["Single points in def2-TZVPD and SMD water, with any CCSD(T) in a local approximation (DLPNO) and near its basis limit, on B3LYP-D4's structures and vibrations of the lowest forms that a learned potential proposed, at 25 °C. Any CCSD(T) has ωB97M-V's outer waters. All methods share their arrangements, which scatter by about 6 kJ/mol a solute, so small differences between members may be chance. Against 76 potentials that were measured, or follow from measured constants, ωB97M-V's values with 12 outer waters were 0.20 V off on average (34% of their mean size), with a mean error of +0.12. The other methods' average misses were: PBE0-D3(BJ) 0.19, r²SCAN-D4 0.31, CCSD(T) 0.08 (on 12). Between like-charged cases that differ only in the ion or the ligand, the 104 changes were off by 35% of their measured mean size, and 96% of the 83 of 0.2 V or more had the right sign. Within one oxidation state, the 46 changes were off by 14% of their measured mean size, and 100% of the 35 of 0.2 V or more had the right sign. The check of ωB97M-V, whose marks were 0.3 V, 50% and 85%, was passed."], "members": [{"member": "n = 1", "note": "[VOF(OH)(H₂O)₃] + H⁺ + e⁻ ⇌ [VF(OH)₂(H₂O)₃]. Its record lists a doubt.", "ωB97M-V": 0.68, "PBE0-D3(BJ)": 0.57, "r²SCAN-D4": 0.14}, {"member": "n = 2", "note": "[VOF₂(OH)(H₂O)]⁻ + H₂O + H⁺ + e⁻ ⇌ [VF₂(OH)₂(H₂O)₂]⁻.", "ωB97M-V": 0.46, "PBE0-D3(BJ)": 0.24, "r²SCAN-D4": -0.16}], "agreement": {"margin": 0.05, "all methods": {"on_each_member's_sign": {"agree": 1, "disagree": 1}, "on_each_pair's_order": {"agree": 1, "disagree": 0}}, "PBE0-D3(BJ) against ωB97M-V": {"on_each_member's_sign": {"agree": 2, "disagree": 0}, "on_each_pair's_order": {"agree": 1, "disagree": 0}, "mean_difference": -0.165, "mean_absolute_difference_as_percent_of_the_mean_size": 28.9, "mean_absolute_difference_in_changes_between_members_as_percent_of_their_mean_size": 50.0}, "r²SCAN-D4 against ωB97M-V": {"on_each_member's_sign": {"agree": 1, "disagree": 1}, "on_each_pair's_order": {"agree": 1, "disagree": 0}, "mean_difference": -0.58, "mean_absolute_difference_as_percent_of_the_mean_size": 101.8, "mean_absolute_difference_in_changes_between_members_as_percent_of_their_mean_size": 36.4}}}, {"quantity": "standard potential against the hydrogen electrode, in V, with no outer waters", "methods_and_checks": ["Single points in def2-TZVPD and SMD water, with any CCSD(T) in a local approximation (DLPNO) and near its basis limit, on B3LYP-D4's structures and vibrations of the lowest forms that a learned potential proposed, at 25 °C. Each species' form was chosen by ωB97M-V, allowing for outer waters, and so needn't be its lowest without them, or in another method. Against 76 potentials that were measured, or follow from measured constants, ωB97M-V's values with no outer waters were 0.47 V off on average (83% of their mean size), with a mean error of +0.43. The other methods' average misses were: PBE0-D3(BJ) 0.36, r²SCAN-D4 0.27, LC-ωPBE-D3(BJ) 0.44, CCSD(T) 0.29 (on 12). Between like-charged cases that differ only in the ion or the ligand, the 104 changes were off by 29% of their measured mean size, and 99% of the 83 of 0.2 V or more had the right sign. Within one oxidation state, the 46 changes were off by 18% of their measured mean size, and 100% of the 35 of 0.2 V or more had the right sign. The check of ωB97M-V, whose marks were 0.3 V, 50% and 85%, was missed."], "members": [{"member": "n = 1", "note": "[VOF(OH)(H₂O)₃] + H⁺ + e⁻ ⇌ [VF(OH)₂(H₂O)₃]. Its record lists a doubt.", "ωB97M-V": 0.55, "PBE0-D3(BJ)": 0.44, "r²SCAN-D4": 0.01, "LC-ωPBE-D3(BJ)": 0.53}, {"member": "n = 2", "note": "[VOF₂(OH)(H₂O)]⁻ + H₂O + H⁺ + e⁻ ⇌ [VF₂(OH)₂(H₂O)₂]⁻.", "ωB97M-V": 0.15, "PBE0-D3(BJ)": -0.05, "r²SCAN-D4": -0.44, "LC-ωPBE-D3(BJ)": 0.07}], "agreement": {"margin": 0.05, "all methods": {"on_each_member's_sign": {"agree": 0, "disagree": 1, "too_close_to_tell": 1}, "on_each_pair's_order": {"agree": 1, "disagree": 0}}, "PBE0-D3(BJ) against ωB97M-V": {"on_each_member's_sign": {"agree": 1, "disagree": 0, "too_close_to_tell": 1}, "on_each_pair's_order": {"agree": 1, "disagree": 0}, "mean_difference": -0.155, "mean_absolute_difference_as_percent_of_the_mean_size": 44.3, "mean_absolute_difference_in_changes_between_members_as_percent_of_their_mean_size": 22.5}, "r²SCAN-D4 against ωB97M-V": {"on_each_member's_sign": {"agree": 0, "disagree": 1, "too_close_to_tell": 1}, "on_each_pair's_order": {"agree": 1, "disagree": 0}, "mean_difference": -0.565, "mean_absolute_difference_as_percent_of_the_mean_size": 161.4, "mean_absolute_difference_in_changes_between_members_as_percent_of_their_mean_size": 12.5}, "LC-ωPBE-D3(BJ) against ωB97M-V": {"on_each_member's_sign": {"agree": 2, "disagree": 0}, "on_each_pair's_order": {"agree": 1, "disagree": 0}, "mean_difference": -0.05, "mean_absolute_difference_as_percent_of_the_mean_size": 14.3, "mean_absolute_difference_in_changes_between_members_as_percent_of_their_mean_size": 15.0}}}]}